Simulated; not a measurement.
{"formula": "AgPd2O4", "space_group": "C2/m", "property": "Bader charges", "method": {"name": "r²SCAN, with Bader's analysis of the density", "program": "our DFT code", "known_error": "In our tests on over 100 crystals, our DFT code's and VASP's mean charges of an element differed by 0.01 e in the median, and by about 0.3 e at most, in perchlorates, where our DFT code's match a calculation with all the electrons."}, "notes": ["A Bader charge is not an oxidation state: in a salt it's usually smaller, and in an alloy it also counts how the atoms share the space.", "Our own script averages the atoms' charges, and gives any maximum of the density on a bond between two like atoms of a non-metal or metalloid to those atoms.", "Electrons between the atoms, as in an electride, count as an atom's unless the density has a maximum there.", "The remaining notes are on the crystal's structure and ground state.", "Without a U, r²SCAN can turn an insulating oxide or halide with moments into a metal.", "r²SCAN can give a metal moments that are too large, or that the real one lacks, and can choose the wrong order."], "caution": "The crystal's structure or ground state is in some doubt; see the notes after the results.", "values": {"mean_charges_e": {"Ag": 0.71, "Pd": 1.34, "O": -0.85}, "mean_basin_volumes_Å3": {"Ag": 20.1, "Pd": 12.1, "O": 12.2}}, "structure": {"cell": {"a": 12.267, "b": 3.066, "c": 5.449, "beta": 68.51}, "sites": [["Ag", "2b", 0, 0.5, 0], ["Pd", "4i", 0.2565, 0, 0.7488], ["O", "4i", 0.1582, 0, 0.1516], ["O", "4i", 0.3356, 0, 0.3339]], "relaxed_in": "r²SCAN", "starting_structure": "a calculated one from the Alexandria database"}, "ground_state": {"method": "r²SCAN", "program": "our DFT code", "energy_above_hull_meV_per_atom": 123, "magnetic_order": "antiferromagnetic"}, "notes_on_the_results": {"notes": ["The basins leave out 2% of the cell, where the density is under 0.001 electrons per bohr³.", "The remaining notes are on the crystal's structure and ground state.", "The crystal's relaxation moved far from the starting structure."]}, "run_times": {"this_property": ["Our DFT code, r²SCAN single point with Bader charges (14 atoms, 486 k-points, spin-polarised): 56 s on 16 vCPUs (Intel Xeon)."]}}